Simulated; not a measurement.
{"formula": "BaSrZnS3", "space_group": "Pnma", "property": "effective masses", "method": {"name": "r²SCAN+rVV10 without spin–orbit coupling or phonons, as the bare bands' conductivity masses, averaged over each edge's carriers at 300 K", "program": "The DFT code and BoltzTraP2 26.3.1", "known_error": "In our tests against HSE06 with spin–orbit coupling, r²SCAN's mean masses were 8% off for the electrons of 12 semiconductors and 13% off for the holes of nine, which were mostly too light."}, "notes": ["A carrier's mass is the harmonic mean over directions.", "The distance to the next band is the least at one k-point, among the states within 0.1 eV of the edge.", "The remaining notes are on the crystal's structure and ground state.", "The gap in r²SCAN+rVV10 is typically 20 to 30% too narrow, by our tests."], "values": {"electron_mass_mₑ": 0.5, "electron_masses_by_direction_mₑ": {"along b": 0.3, "along a": 0.65, "along c": 0.88}, "electron_density_of_states_mass_mₑ": 0.55, "effective_density_of_conduction_states_at_300_K_per_cm3": 1e+19, "conduction_bottom_at": "Γ", "distance_to_the_next_conduction_band_eV": 0.13, "hole_mass_mₑ": 1.3, "hole_masses_by_direction_mₑ": {"along c": 0.79, "along a": 1.2, "along b": 4.1}, "hole_density_of_states_mass_mₑ": 1.9, "effective_density_of_valence_states_at_300_K_per_cm3": 6.5e+19, "valence_top_at": "Γ", "distance_to_the_next_valence_band_eV": 0.0}, "structure": {"cell": {"a": 8.599, "b": 4.082, "c": 16.962}, "sites": [["Ba", "4c", 0.2411, 0.25, 0.0429], ["Sr", "4c", 0.078, 0.25, 0.7822], ["Zn", "4c", 0.1342, 0.25, 0.3636], ["S", "4c", 0.1827, 0.25, 0.2285], ["S", "4c", 0.3788, 0.25, 0.4207], ["S", "4c", 0.4981, 0.25, 0.897]], "relaxed_in": "r²SCAN+rVV10", "starting_structure": "a calculated one from the Open Quantum Materials Database"}, "ground_state": {"method": "r²SCAN+rVV10", "program": "dft", "energy_above_hull_meV_per_atom": 8, "magnetic_order": "none"}, "run_times": {"this_property": ["r²SCAN+rVV10 single point with band energies, 6 runs (24 atoms, 16 k-points): from 17 s (bands at 28 k-points) to 54 s (bands at 320 k-points) on 16 vCPUs (AMD EPYC), summing to 3.9 min.", "BoltzTraP2, band interpolation and Boltzmann transport (24 atoms, 10 bands, 625 irreducible k-points): 9 s on 4 vCPUs (Intel Xeon).", "Together these used 63 vCPU-minutes."]}}